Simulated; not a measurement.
{"formula": "Rb2RhCl4F2", "space_group": "C2/m", "property": "refractive index and optical absorption", "method": {"name": "r²SCAN+rVV10 by independent particles, moved to HSE06's gap, without excitons, local fields, phonons or spin–orbit coupling", "program": "dft", "known_error": "We have no test on magnets, and in our tests on 54 other crystals with direct gaps over 1.2 eV, it missed the refractive index measured below the gap by 3% on average."}, "notes": ["The onsets share the error of HSE06's gap. In our one test on a magnet of a 4d or 5d metal HSE06's gap was about 2 eV wider than the measured one, and in 44 magnetic insulators of 3d metals it missed by 0.7 eV on average.", "Coordinates of k are in the reciprocal axes of the conventional cell.", "The remaining notes are on the crystal's structure and ground state.", "Without a U, the gap in r²SCAN+rVV10 of a compound with moments on an open d shell can be several times too narrow.", "r²SCAN+rVV10 can choose the wrong magnetic order, or give one to a crystal that really has none."], "caution": "Some of these results are doubtful; see the notes after them.", "structure": {"cell": {"a": 11.46, "b": 6.794, "c": 6.889, "beta": 126.46}, "sites": [["Rb", "4i", 0.2491, 0, 0.7062], ["Rh", "2a", 0, 0, 0], ["Cl", "8j", 0.0277, 0.241, 0.791], ["F", "4i", 0.2049, 0, 0.2514]], "relaxed_in": "r²SCAN+rVV10", "starting_structure": "a calculated one from the Alexandria database"}, "values": {"refractive_index_at_long_wavelengths": 1.87, "electronic_permittivity": 3.51, "refractive_index_at_589_nm": 1.6, "refractive_index_at_589_nm_by_polarisation": {"nearly perpendicular to the bc plane": 1.24, "at 9° from c": 1.71, "along b": 1.82}, "birefringence_at_long_wavelengths": 0.172, "birefringence_at_589_nm": 0.581, "abbe_number": null, "onset_of_direct_absorption_at_1_per_μm_eV": 1.84, "onset_above_band_gap_eV": 0.06, "onset_of_direct_absorption_at_10_per_μm_eV": 1.9, "direct_absorption_at_589_nm_per_μm": 2.1, "efficiency_of_an_ideal_solar_cell_0.5_μm_thick_by_direct_absorption_percent": 16.8}, "ground_state": {"method": "r²SCAN+rVV10", "program": "dft", "energy_above_hull_meV_per_atom": 34, "magnetic_order": "ferromagnetic", "kind_of_order_is_decided_in_this_method": false}, "notes_on_the_results": {"notes": ["Every transition is moved up by 1.47 eV, which makes the least direct gap 1.84 eV, as in HSE06. The band gap in HSE06 is 1.78 eV, and without phonons nothing is absorbed between the two.", "The transition across r²SCAN+rVV10's least direct gap, at the zone-boundary point k = (0, 0, 0.5), is forbidden or nearly so: its Kane energy 2|p|²/m is under 0.01 eV. No transition at that point up to 3.0 eV higher has a mean Kane energy of 1 eV. But absorption is strong just above that gap, so the transition across the least direct gap doesn't describe the edge.", "The polarisations' onsets lie close together: their spread, from where one reaches 1 per μm to where all do, is 0.03 eV.", "Up to 9 eV, the mean ε₂, smoothed by 0.1 eV, has 5 peaks, of which the lowest in energy and the most prominent are 1.8 at 2.0 eV, 1.3 at 3.3 eV, 3.7 at 5.2 eV and 2.8 at 8.0 eV.", "Light of 589 nm lies above the direct gap, so the index there is the real part of a complex one, which we haven't tested and which can change fast with the wavelength. The mean index doesn't rise from 656 nm to 486, where it is 2.43 and 1.89, so it has no Abbe number.", "Sunlight (AM1.5G) offers 20.3 mA/cm² above the band gap of 1.78 eV, of which a film 500 nm thick on a mirror, with no reflection at its front, absorbs 12.4 by direct transitions. With only the radiative loss of a perfect absorber with that gap, a film's efficiency would be 16.8%. That is as uncertain as the absorption near the edge.", "The shift exceeds the gap that it corrects, so the strength of the absorption near the edge is uncertain. Where that absorption is strong, the index is uncertain too, even at long wavelengths. In a magnet one shift for all transitions is crude, and those within an ion's own shell, which colour many such crystals, are missing.", "The remaining notes are on the crystal's structure and ground state.", "The magnetic order is undecided, since the lowest states are too close to rank with confidence.", "The gap depends on the order: in r²SCAN+rVV10 and on the same k-points, another state, with opposed spins and no net moment, has a gap that is 0.12 eV wider.", "The ground state leaves out spin–orbit coupling, which is strong on Rh, and can change or remove the moments, and with them the order and any gap."]}, "run_times": {"this_property": ["HSE06 single point with band energies (9 atoms, 36 k-points, bands at 5 k-points, spin-polarised): 19 s on 16 vCPUs (AMD EPYC).", "r²SCAN+rVV10 single point with independent-particle optics (9 atoms, 192 k-points, 48-point k-mesh for the optics, 85 bands, k·p interpolation between the k-points, spin-polarised): 21 s on 16 vCPUs (AMD EPYC).", "r²SCAN+rVV10 single point with independent-particle optics (9 atoms, 192 k-points, 1 k-point for the optics, 17 empty bands, spin-polarised): 52 s on 16 vCPUs (Intel Xeon).", "Together these used 25 vCPU-minutes."]}}